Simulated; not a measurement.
{"formula": "BiBO3", "space_group": "Pna2_1", "property": "relaxed structure and formation energy", "method": {"name": "r²SCAN", "program": "dft", "known_error": "On oxides and halides in our tests, it missed measured formation enthalpies by 0.07 eV per atom and volumes by 1% on average. Its competing phases and elements may have used any of our builds. Put on one zero, their energies agreed within 0.13 meV per atom in nine of ten, but about one magnetic run in fifty ended in another state."}, "notes": ["A learned potential took the relaxation's first steps, and DFT finished it. No distortion of lower symmetry was looked for, except any that an order of spins or orbitals brings, so the crystal may be unstable against one.", "The values with spin–orbit coupling rest on a further run, with no atom moved. All the others leave it out. In our tests on four compounds of Pb, formation energies lay 0.12 eV per atom below measured enthalpies on average without the coupling, and 0.03 below with it.", "The hull is built from a list of measured and predicted phases of these elements, in the same method. Most of those were relaxed by a learned potential and then loosely by DFT, which in a few left the potential's cell as it was.", "Without spin–orbit coupling, which lowers free atoms of Tl, Pb, Bi and Po, the cohesive energy is too high.", "A label such as O1 counts that element's sites, in the structure's order.", "The formation energy is relative to rhombohedral Bi, α-rhombohedral B and O₂ molecules.", "With spin–orbit coupling a gap in r²SCAN is usually too narrow, so it needn't be nearer the real one than the gap without."], "values": {"formation_energy_eV_per_atom": -1.939, "energy_above_hull_meV_per_atom": 45, "cohesive_energy_eV_per_atom": 5.34, "band_gap_eV": 4.08, "gap_is_direct": false, "least_direct_gap_eV": 4.2, "density_g_per_cm3": 7.0, "volume_Å3_per_atom": 12.7, "magnetic_order": "none", "formation_energy_with_spin_orbit_eV_per_atom": -1.839, "band_gap_with_spin_orbit_eV": 3.08, "least_direct_gap_with_spin_orbit_eV": 3.18, "dimensions_of_bonding": 3, "is_polar": true, "nearest_neighbours_Å": {"B–O": 1.36, "Bi–O": 2.21}, "neighbours": {"Bi": "8 O (3 at 2.21 to 2.25 and 5 at 2.61 to 2.94 Å) [1 more O at 3.05 Å]", "B": "3 O (1 at 1.36, 1 at 1.38 and 1 at 1.39 Å)", "O1": "1 B at 1.36 Å and 2 Bi at 2.21 and 2.80 Å", "O2": "1 B at 1.39 Å and 3 Bi (1 at 2.25, 1 at 2.66 and 1 at 2.72 Å)", "O3": "1 B at 1.38 Å and 3 Bi (1 at 2.25, 1 at 2.61 and 1 at 2.94 Å)"}, "shortest_distances_of_other_pairs_Å": {"Bi–B": 2.82, "Bi–Bi": 3.74}, "lowest_mixture_of_other_formulas": [{"formula": "Bi3B5O12", "space_group": "Pnma", "share_of_atoms": 0.571, "formation_energy_eV_per_atom": -2.15, "structure_is_from": "the Materials Project"}, {"formula": "Bi4O3(BO3)2", "space_group": "P2_1/c", "share_of_atoms": 0.429, "formation_energy_eV_per_atom": -1.764, "structure_is_from": "the Materials Project"}], "energy_above_that_mixture_meV_per_atom": 45}, "measured": ["Measured on BiBO3 (P21/c): volume 13.07 Å³/atom (diffraction)."], "structure": {"cell": {"a": 6.281, "b": 5.394, "c": 7.496}, "sites": [["Bi", "4a", 0.1557, 0.0612, 0], ["B", "4a", 0.1199, 0.5655, 0.1742], ["O", "4a", 0.0196, 0.414, 0.5362], ["O", "4a", 0.1507, 0.7607, 0.2919], ["O", "4a", 0.2529, 0.3624, 0.1916]], "relaxed_in": "r²SCAN", "before_relaxation": {"source": "a calculated one from the Alexandria database", "space_group": "Pna2_1", "cell": {"a": 6.275, "b": 5.399, "c": 7.584}, "sites": [["Bi", "4a", 0.1483, 0.0554, 0], ["B", "4a", 0.1159, 0.5741, 0.1823], ["O", "4a", 0.0194, 0.3946, 0.5422], ["O", "4a", 0.1422, 0.7671, 0.3045], ["O", "4a", 0.2498, 0.3705, 0.1999]]}}, "notes_on_the_results": {"notes": ["Through its 8 O, Bi shares edges with 4 Bi and 2 B, and corners with 6 Bi and 4 B. Through its 3 O, B shares edges with 2 Bi, and corners with 4 Bi.", "Another structure of this formula, a measured one (COD 7209481) in space group P2_1/c, lies 45 meV per atom below the crystal. That structure has a formation energy of −1.985 eV per atom and 13.1 Å³ per atom, and is listed with 20 atoms in its primitive cell. On its own mesh of k-points, that structure's gap is 3.7 eV in r²SCAN.", "No moments survive from a start with parallel spins.", "The band gap is indirect, from a point near k = (0.4, 0, 0) to Γ. The least direct gap lies at a point near k = (0, 0.12, 0). Here k is in the reciprocal axes of the conventional cell.", "Without spin–orbit coupling, a wide gap in r²SCAN of an oxide of Bi is typically within about 10% of the measured edge of absorption."]}, "run_times": {"relaxation_and_ground_state": ["The learned potential PET-MAD, first guess at the structure, which DFT may not use (20 atoms): 17 s on 4 vCPUs (Intel Xeon).", "r²SCAN single point, 3 runs (20 atoms): from 5 s (24 k-points) to 17 s (160 k-points) on 4 vCPUs (AMD EPYC), summing to 37 s.", "r²SCAN relaxation (20 atoms, 36 k-points, 7 steps): 16 s on 4 vCPUs (AMD EPYC).", "r²SCAN single point with band energies (20 atoms, 36 k-points, bands at 72 k-points): 11 s on 16 vCPUs (AMD EPYC).", "r²SCAN single point with band energies, 2 runs (20 atoms, 36 k-points): 13 s (bands at 7 k-points) and 22 s (bands at 34 k-points) on 4 vCPUs (AMD EPYC).", "r²SCAN+SOC single point with band energies, 2 runs (20 atoms, 24 k-points): 14 s (with a search for the band edges over many further k-points) and 16 s (bands at 16 k-points) on 16 vCPUs (AMD EPYC).", "Together these used 18 vCPU-minutes."]}}